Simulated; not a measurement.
{"material": "amorphous Fe₇₂Co₁₈B₁₀", "nominal_atomic_percent": {"B": 10.0, "Co": 18.0, "Fe": 72.0}, "how_its_cells_were_made": "The learned potential PET-OMat-S 1.0 cooled 4 melts of about 100 atoms (starting temperature 2800 to 2900 K) at 77 to 80 K/ps, with its pressure corrected to DFT's, to 45% of their starting temperature, and then to 300 K in a few ps. VASP, in r²SCAN at one k-point, with collinear spin from a ferromagnetic start, then relaxed each glass's atoms and volume at 0 K. So fast a quench leaves more disorder than a real glass has, and the composition may really crystallise or unmix.", "cell": "Number 2 of 4. One cell's values scatter about the glass's.", "atoms_in_the_cell": {"B": 10, "Co": 18, "Fe": 72}, "structure": {"method": "A learned potential's quench, relaxed in r²SCAN by VASP.", "cubic_cell_side_angstrom": 10.383, "positions_angstrom": {"B": [[9.24, 5.09, 7.97], [7.14, 9.87, 5.04], [2.06, 1.34, 3.61], [6.22, 0.17, 10.27], [1.39, 0.03, 0.42], [6.08, 2.59, 2.79], [1.96, 4.34, 5.13], [4.87, 3.0, 9.28], [2.49, 0.94, 7.11], [1.48, 7.89, 6.97]], "Co": [[3.09, 9.22, 0.79], [0.35, 4.25, 9.39], [8.87, 2.98, 0.71], [0.2, 6.31, 1.11], [9.82, 0.62, 8.31], [6.38, 9.24, 6.85], [2.43, 4.4, 7.26], [0.47, 6.36, 7.94], [9.43, 8.41, 1.84], [4.13, 6.96, 9.58], [5.26, 7.47, 1.26], [9.08, 7.56, 10.03], [9.62, 6.65, 3.65], [0.23, 4.11, 6.76], [5.75, 7.12, 7.74], [6.64, 1.62, 1.2], [4.39, 1.14, 10.26], [2.55, 6.88, 1.08]], "Fe": [[4.33, 1.62, 3.45], [8.58, 1.18, 4.64], [4.12, 3.3, 5.64], [8.84, 0.76, 1.94], [1.22, 2.29, 8.08], [6.48, 2.73, 4.88], [4.62, 4.74, 7.96], [10.25, 4.13, 4.45], [2.83, 3.15, 9.69], [8.25, 7.24, 7.71], [0.95, 8.36, 0.27], [8.14, 2.87, 3.05], [0.42, 1.86, 0.06], [6.78, 7.04, 9.89], [3.91, 5.31, 1.97], [6.08, 5.19, 5.83], [2.64, 3.43, 3.36], [7.47, 7.59, 5.31], [2.55, 1.53, 1.47], [10.05, 1.75, 6.27], [5.12, 4.13, 3.58], [3.11, 0.44, 5.28], [0.68, 10.35, 2.25], [9.09, 5.84, 5.97], [1.81, 2.34, 5.56], [4.94, 7.42, 5.57], [5.3, 5.04, 10.23], [6.7, 0.59, 3.34], [5.72, 0.76, 8.37], [6.81, 4.41, 1.65], [4.98, 9.49, 4.41], [7.68, 9.38, 8.81], [1.51, 4.05, 1.17], [8.32, 3.59, 6.08], [7.19, 5.05, 8.05], [3.76, 7.64, 3.1], [2.42, 0.39, 9.15], [0.31, 2.33, 2.84], [3.6, 5.62, 4.74], [7.88, 6.65, 1.76], [2.9, 9.89, 3.08], [5.08, 9.05, 9.51], [2.39, 8.28, 8.8], [7.69, 1.22, 7.0], [5.43, 0.91, 5.9], [1.08, 8.07, 3.12], [5.1, 9.94, 1.76], [1.17, 9.96, 6.83], [0.65, 10.37, 4.61], [10.24, 8.04, 5.62], [9.73, 9.97, 10.37], [8.59, 5.21, 10.08], [3.94, 9.49, 7.17], [3.24, 6.72, 7.2], [5.82, 6.36, 3.43], [8.07, 1.15, 9.79], [8.96, 9.3, 3.87], [8.99, 2.97, 8.43], [4.57, 3.08, 1.25], [7.79, 5.09, 4.0], [10.3, 8.66, 8.31], [7.37, 9.2, 0.88], [1.62, 5.66, 3.18], [1.26, 6.19, 5.6], [2.54, 8.35, 5.17], [3.83, 2.15, 7.7], [8.83, 9.67, 6.41], [9.51, 4.66, 2.16], [6.15, 2.98, 7.32], [6.79, 8.48, 3.12], [6.78, 3.24, 9.76], [2.26, 5.6, 9.47]]}}, "density": {"method": "The volume that VASP's r²SCAN gave after the learned potential's quench.", "known_error": "Against 31 measured amorphous metals it was 3% high on average, and its root-mean-square error in a change was 9%.", "g_per_cm3": 7.7}}